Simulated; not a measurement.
{"formula": "Mg2SbN3", "space_group": "Cmc2_1", "property": "point defect", "of": {"defect": "Sb on Mg's site"}, "method": {"name": "HSE06 supercell at one k-point, with the atoms held where r²SCAN left them after a search in PBEsol, and corrected for its size", "program": "VASP 6.6.1, with our DFT code for the band gap and the permittivities, and pydefect 0.10.1 for the correction", "known_error": "This sort of defect wasn't checked systematically, but donors' levels deeper than 0.1 eV were 0.3 eV from measured ones on average, and anion vacancies' 0.5 eV."}, "notes": ["Charges from +3 to +1 were calculated, in a supercell of 72 atoms whose images lie 10.3 Å apart. There, at one mean-value k-point, away from Γ, VASP relaxed eleven defect structures with PBEsol, and then, with r²SCAN, the best at each charge that the defect held. A relaxation stops, often at its first step in the second functional, once it is predicted to gain under 4 meV more in the first or 8 meV in the second, and that gain is counted. One that runs out of steps may have up to 50 meV left. The size correction (after Kumagai and Oba) uses a static permittivity of 8.1 to 10.4 by axis.", "VASP then ran HSE06 on three of the defect's structures and on the perfect cell, with the atoms held. Those are the states that were stable in r²SCAN or might become so, and the hybrid hasn't tested any other charge. The valence-band top is the perfect cell's highest level, moved by r²SCAN's step from its k-point to the true top, and the gap of 2.7 eV is HSE06's by our DFT code. These values leave out spin–orbit coupling, which hardly changes the ground state's gap.", "Only the nearest neighbours are listed, so longer bonds may be left out.", "The remaining notes are on the crystal's structure and ground state.", "The gap in r²SCAN is typically 20 to 30% too narrow, by our tests."], "caution": "Some of these results are doubtful; see the notes after them.", "structure": {"cell": {"a": 10.257, "b": 5.897, "c": 5.357}, "sites": [["Mg", "8b", 0.1703, 0.1622, 0], ["Sb", "4a", 0, 0.3244, 0.4942], ["N", "4a", 0, 0.347, 0.8752], ["N", "8b", 0.1606, 0.1745, 0.3893]], "relaxed_in": "r²SCAN", "starting_structure": "a calculated one from the Materials Project"}, "values": {"host_band_gap_eV": 2.7, "stable_charges": [3, 2, 1, 0], "further_charges_may_be_stable": true, "transition_levels": [{"charges": "+3/+2", "above_valence_band_eV": 1.49, "below_conduction_band_eV": 1.21}, {"charges": "+2/+1", "above_valence_band_eV": 1.53, "below_conduction_band_eV": 1.17}, {"charges": "+1/0", "above_valence_band_eV": 2.66, "below_conduction_band_eV": 0.04, "kind": "shallow donor"}]}, "ground_state": {"method": "r²SCAN", "program": "our DFT code", "energy_above_hull_meV_per_atom": 0, "magnetic_order": "none"}, "notes_on_the_results": {"notes": ["As the Fermi level rises through the gap, the defect's charge goes from +3 to +2, then +1, then 0. (+3/+2) lies 1.49 eV above the valence-band top and 1.21 eV below the conduction-band bottom. (+2/+1) lies 1.53 eV above the valence-band top and 1.17 eV below the conduction-band bottom. (+1/0) is shallow: no supercell had that charge, and a hydrogen-like model with a calculated band mass of 0.24 free-electron masses binds it by roughly 0.042 eV. No negative state was found to be stable in the gap.", "Counting from the valence-band top, the study from r²SCAN's energies, in the same gap, has (+3/+2) at 1.42 eV; (+2/+1) at 1.63 eV; (+1/0) shallow, about 0.042 eV from the conduction-band bottom by a hydrogen-like model.", "At a charge of +3, it has 4 N at 2.01 to 2.06 Å, where Mg had 4 N at 2.07 to 2.16 Å. At a charge of +2, with one unpaired electron and 78% of the atoms' spin on four N and one Sb, it has 4 N at 2.08 to 2.20 Å, where Mg had 4 N at 2.07 to 2.16 Å. At a charge of +1, it has 3 N at 2.09 to 2.16 Å, where Mg had 4 N at 2.07 to 2.16 Å (of which 1 N is now 2.73 Å away).", "No run was made at a charge of 0, so a deeper state there isn't ruled out. No run was made at a negative charge, since the search stops where PBEsol shows no level of the defect's own for more electrons, so such a state isn't ruled out. No search was made for a distortion that traps its electron on the host's atoms, and one so light is taken to stay free.", "A shallow level's depth isn't the hybrid's own, since the model takes its mass and permittivity from the study in r²SCAN. The charge +2 is stable by only 0.02 eV, which is within this method's error, so it may not be stable at all. HSE06 often makes so wide a gap too narrow, by a few tenths of an eV or, in the widest, by over 2 eV, so levels may lie further from one edge or both than is given, and one just inside the true gap may be missed.", "The remaining notes are on the crystal's structure and ground state.", "An estimate puts this formula's other structure higher. It rests on a stored DFT result in our DFT code's r²SCAN+rVV10, shifted by a fit to the scale of our DFT code's r²SCAN. Only the shift depends on a structure that a learned potential relaxed."]}, "run_times": {"this_property": ["Our DFT code, r²SCAN single point (12 atoms, 72 k-points): 8 s on 4 vCPUs (AMD EPYC).", "Our DFT code, HSE06 single point with band energies (12 atoms, 64 k-points, bands at 2 k-points): 38 s on 16 vCPUs (AMD EPYC).", "Our DFT code, r²SCAN single point with band energies (12 atoms, 150 k-points, bands at 4 k-points): 11 s on 4 vCPUs (AMD EPYC).", "Our DFT code, r²SCAN DFPT Γ-point phonons, permittivity and Born charges with their ground state (12 atoms, 96 k-points, further k-points of its own for the field's response): 3.0 min on 4 vCPUs (Intel Xeon Platinum 8488C).", "pydefect, finite-size charge corrections, 17 runs: 2 s each on 4 vCPUs (AMD EPYC), summing to 34 s.", "Its runs, timed or not, include those on the perfect crystal, and the semilocal search for the defect's structures."]}}